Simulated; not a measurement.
{"formula": "CaAu4ZnGa2", "space_group": "R-3m", "property": "plasma frequency and Fermi velocity", "method": {"name": "r²SCAN", "program": "The DFT code and BoltzTraP2 26.3.1", "known_error": "In our tests on 28 metals, its plasma frequencies missed the measured ones by 13% in the median and were mostly too high, most of all in the magnets Fe and FeSn, at 1.7 and 2.6 times the measured."}, "notes": ["BoltzTraP2 interpolated the bands from 438 irreducible k-points. The sums over the Fermi surface are at 300 K, without spin–orbit coupling. The plasma frequency is Drude's, unscreened. All electrons are taken to have one mean free path λ, which isn't calculated. Correlations that make electrons heavier are left out."], "values": {"plasma_frequency_eV": 6.18, "rms_fermi_velocity_1e5_m_per_s": 9.77, "resistivity_times_mean_free_path_1e-16_ohm_m2": 12.9, "lowest_plasma_frequency_eV": 3.87, "highest_plasma_frequency_eV": 7.06, "resistivity_times_mean_free_path_along_best_axis_1e-16_ohm_m2": 10.2, "resistivity_times_mean_free_path_along_worst_axis_1e-16_ohm_m2": 26.8}, "structure": {"cell": {"a": 4.422, "c": 26.846}, "sites": [["Ca", "3a", 0, 0, 0], ["Au", "6c", 0, 0, 0.1379], ["Au", "6c", 0, 0, 0.4012], ["Zn", "3b", 0, 0, 0.5], ["Ga", "6c", 0, 0, 0.251]], "relaxed_in": "r²SCAN", "starting_structure": "a calculated one from the Alexandria database"}, "ground_state": {"method": "r²SCAN", "program": "dft", "energy_above_hull_meV_per_atom": 74, "magnetic_order": "none"}, "notes_on_the_results": {"notes": ["The plasma frequency is 7.06 eV in the ab plane and 3.87 along c, with a root mean square of 6.18. On their own k-mesh, these sums have 0.29 states per eV and atom at the Fermi level.", "The resistivity times λ is 10.2 × 10⁻¹⁶ Ω m² in the ab plane and 26.8 along c, with a harmonic mean of 12.9."]}, "run_times": {"this_property": ["r²SCAN single point with band energies (8 atoms, 392 k-points, bands at 66 k-points): 18 s on 4 vCPUs (AMD EPYC).", "r²SCAN single point with band energies, 4 runs (8 atoms, 392 k-points): from 11 s (bands at 144 k-points) to 29 s (bands at 438 k-points) on 16 vCPUs (AMD EPYC), summing to 74 s.", "BoltzTraP2, band interpolation and Boltzmann transport, 3 runs (8 atoms, 6 bands): from 16 s (144 irreducible k-points) to 18 s (438 irreducible k-points) on 4 vCPUs (AMD EPYC), summing to 51 s.", "Together these used 24 vCPU-minutes."]}}